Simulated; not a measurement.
{"formula": "MgNi4Sn6", "space_group": "I-42m", "property": "Bader charges", "method": {"name": "r²SCAN, with Bader's analysis of the density", "program": "our DFT code", "known_error": "In our tests on over 100 crystals, our DFT code's and VASP's mean charges of an element differed by 0.01 e in the median, and by about 0.3 e at most, in perchlorates, where our DFT code's match a calculation with all the electrons."}, "notes": ["Sites are numbered by element in the order of the structure's list, and are given only where an element's atoms differ by 0.05 e or more.", "A Bader charge is not an oxidation state: in a salt it's usually smaller, and in an alloy it also counts how the atoms share the space.", "Our own script averages the atoms' charges, and gives any maximum of the density on a bond between two like atoms of a non-metal or metalloid to those atoms.", "Electrons between the atoms, as in an electride, count as an atom's unless the density has a maximum there.", "The values leave out spin–orbit coupling.", "The remaining notes are on the crystal's structure and ground state.", "r²SCAN puts grey tin, the reference for Sn, about 0.1 eV per atom too far below white tin, the metal (against the real difference in Mehl et al., arXiv:2010.07168). So a metal's formation energy can be about 0.1 eV too high for each Sn atom, as our fit to measured intermetallics also finds, with a wide scatter. That changes its energy above the hull only where elemental Sn is a competing phase."], "values": {"mean_charges_e": {"Mg": 1.57, "Ni": -0.51, "Sn": 0.08}, "charges_of_unlike_sites_e": {"Sn1": 0.14, "Sn2": 0.04}, "mean_basin_volumes_Å3": {"Mg": 7.3, "Ni": 15.1, "Sn": 23.7}}, "structure": {"cell": {"a": 6.72, "c": 9.294}, "sites": [["Mg", "2a", 0, 0, 0], ["Ni", "8i", 0.1834, 0.1834, 0.433], ["Sn", "4c", 0, 0.5, 0], ["Sn", "8i", 0.1604, 0.1604, 0.7145]], "relaxed_in": "r²SCAN", "starting_structure": "a calculated one from the Open Quantum Materials Database"}, "ground_state": {"method": "r²SCAN", "program": "our DFT code", "energy_above_hull_meV_per_atom": 89, "magnetic_order": "none"}, "run_times": {"this_property": ["Our DFT code, r²SCAN single point with Bader charges (11 atoms, 432 k-points): 47 s on 4 vCPUs (AMD EPYC)."]}}